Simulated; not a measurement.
{"formula": "PdPt4Cu", "space_group": "P4/mmm", "property": "magnetic ground state among collinear orders", "method": {"name": "r²SCAN", "program": "dft", "known_error": "On metals with no moment on V to Ni or in an f shell in our tests, it told rightly whether a magnet has a net moment or is an antiferromagnet in 4 of 7, gave moments to 7 of 18 that have no magnetic order, and made weak magnets' moments several times too large. Its competing phases and elements may have used any of our builds. Put on one zero, their energies agreed within 0.13 meV per atom in nine of ten, but about one magnetic run in fifty ended in another state."}, "notes": ["The moments are spins alone, and a site's is that within a sphere whose radius is about 0.4 of its atom's shortest bond.", "A label such as Pt1 counts that element's sites, in the structure's order.", "The values with spin–orbit coupling rest on a further run, with no atom moved and the spins started along c. All the others leave it out."], "caution": "Some of these results are doubtful; see the notes after them.", "values": {"magnetic_order": "ferromagnetic", "kind_of_order_is_decided_in_this_method": false, "net_moment_μB_per_formula_unit": 0.87, "magnetisation_T": 0.12, "site_moments_μB": {"Pd": 0.26, "Pt1": 0.1, "Pt2": 0.2, "Cu": 0.03}, "spin_polarisation_at_fermi_level_percent": -13, "with_spin_orbit": {"sizes_of_spin_moments_μB": {"Pd": 0.09, "Pt": 0.06}, "net_spin_moment_μB_per_formula_unit": 0.32}, "without_it_on_the_same_k_points": {"sizes_of_spin_moments_μB": {"Pd": 0.34, "Pt": {"from": 0.16, "to": 0.27}}, "net_spin_moment_μB_per_formula_unit": 1.21}, "list_of_orders": [{"order": "parallel spins", "energy_meV_per_magnetic_atom": 0}, {"order": "no moments", "energy_meV_per_magnetic_atom": 1.8}, {"order": "spins opposed in all of the Pt2–Pt2 pairs at 7.59 Å", "energy_meV_per_magnetic_atom": 2.0}, {"order": "parallel spins (0.3 μB on only half of the Pd and 0.2 μB on only half of the Pt)", "energy_meV_per_magnetic_atom": 2.2}]}, "structure": {"cell": {"a": 2.756, "c": 11.544}, "sites": [["Pd", "1a", 0, 0, 0], ["Pt", "2g", 0, 0, 0.3456], ["Pt", "2h", 0.5, 0.5, 0.1712], ["Cu", "1d", 0.5, 0.5, 0.5]], "relaxed_in": "r²SCAN", "starting_structure": "a calculated one from the Alexandria database"}, "ground_state": {"method": "r²SCAN", "program": "dft", "energy_above_hull_meV_per_atom": 47}, "notes_on_the_results": {"notes": ["By their coarse meshes of k-points, the list's energies can be several meV off.", "The polarisation is averaged over about 0.1 eV, and is negative since it favours the minority spin.", "The magnetic order is undecided, since the lowest states are too close to rank with confidence. One of them has opposed spins and no net moment, and the values are for another. DFT often gives a metal weak moments that the real one lacks, so this one's may not be real.", "This is the lowest state found from 14 collinear starts. The list's distances and energies, per magnetic atom, are from rougher runs with fewer k-points, on the structure relaxed from parallel spins. With the full k-points, and relaxed only where that promised a gain, the best other state (spins opposed in all of the pairs at 7.59 Å) lies 0.3 meV per magnetic atom higher. The atoms that count as magnetic here are all of the Pd and half of the Pt.", "Its states at the Fermi level have no value with spin–orbit coupling, since the ground state and the further runs with it and without it don't all have the same net moment, which may or may not be the coupling's doing."]}}